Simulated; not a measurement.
{"formula": "Gd3AsS2", "space_group": "P-3m1", "property": "band gap", "method": {"name": "HSE06, without phonons or spin–orbit coupling", "program": "dft", "known_error": "In our tests HSE06 left no gap in two magnets that are measured to have one of about 1 eV or more."}, "notes": ["The calculation keeps the crystal's symmetry, so it could miss a gap that needs orbitals or charges to order, or atoms to pair.", "The remaining notes are on the crystal's structure and ground state.", "r²SCAN can choose the wrong magnetic order in a metal."], "caution": "The crystal's structure or ground state is in some doubt; see the notes after the results.", "values": {"band_gap_eV": 0.0}, "structure": {"cell": {"a": 4.035, "c": 9.808}, "sites": [["Gd", "1a", 0, 0, 0], ["Gd", "2d", "1/3", "2/3", 0.3287], ["As", "1b", 0, 0, 0.5], ["S", "2d", "1/3", "2/3", 0.8383]], "relaxed_in": "r²SCAN", "starting_structure": "a calculated one from the Open Quantum Materials Database"}, "ground_state": {"method": "r²SCAN", "program": "dft", "energy_above_hull_meV_per_atom": 6, "band_gap_eV": 0.0, "magnetic_order": "antiferromagnetic"}, "notes_on_the_results": {"notes": ["The remaining notes are on the crystal's structure and ground state.", "In its magnetic order, a distortion strains the crystal by up to 0.4%, which is averaged out in the structure that is given."]}, "run_times": {"this_property": ["HSE06 single point with band energies (12 atoms, 80 k-points, bands at 10 k-points, spin-polarised): 19 min on 16 vCPUs (AMD EPYC).", "HSE06 single point with band energies (12 atoms, 80 k-points, bands at 10 k-points, spin-polarised): 8.4 min on 32 vCPUs (AMD EPYC).", "PBEsol+U single point, 2 runs (12 atoms, 10 k-points, spin-polarised): 5 to 7 s each on 4 vCPUs (Intel Xeon 6975P-C).", "PBEsol+U search for the lowest filling of the orbitals (12 atoms, 10 k-points, spin-polarised, light settings): 27 s on 4 vCPUs (Intel Xeon 6975P-C).", "Together these used 9.5 vCPU-hours."]}}